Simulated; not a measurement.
{"formula": "CaPbF6", "space_group": "Fm-3m", "property": "point defect", "of": {"defect": "Sb on Pb's site"}, "method": {"name": "r²SCAN supercell at one k-point, searched from several starting structures in PBEsol, corrected for its size, and set against HSE06's band edges", "program": "VASP 6.6.1, with our DFT code for the band edges and the permittivity, and pydefect 0.10.1 for the correction", "known_error": "Twenty donors' levels were 0.15 eV from measured ones on average, but the seven deeper than 0.1 eV were 0.4 off and the worst 1.4; formation energies were 0.5 eV off for Schottky and Frenkel pairs, nearly all in halides, and a like calculation of neutral oxygen vacancies was 0.8 eV off."}, "notes": ["Charges from +1 to −1 were calculated, in a supercell of 48 atoms whose images lie 10.6 Å apart. There, at one mean-value k-point, away from Γ, VASP relaxed nine defect structures with PBEsol, and then, with r²SCAN, the best at each charge that the defect held. A relaxation stops, often at its first step in the second functional, once it is predicted to gain under 4 meV more in the first or 8 meV in the second, and that gain is counted. One that runs out of steps may have up to 50 meV left. The size correction (after Kumagai and Oba) uses a static permittivity of 5.1.", "Only the nearest neighbours are listed, so longer bonds may be left out. In such a compound of Pb, HSE06's gap may be too wide as well as too narrow, and the levels' depths err with it. The edges' error also passes into the formation energies of charged states, and of those with a shallow or localised carrier.", "The remaining notes are on the crystal's structure and ground state.", "The gap of a halide in r²SCAN is typically 25 to 35% too narrow, by our tests."], "caution": "Some of these results are doubtful; see the notes after them.", "structure": {"cell": {"a": 8.622}, "sites": [["Ca", "4a", 0, 0, 0], ["Pb", "4b", 0.5, 0.5, 0.5], ["F", "24e", 0.2603, 0, 0]], "relaxed_in": "r²SCAN", "starting_structure": "a calculated one from the Materials Project"}, "values": {"host_band_gap_eV": 5.99, "stable_charges": [1, 0], "further_charges_may_be_stable": true, "transition_levels": [{"charges": "+1/0", "above_valence_band_eV": null, "below_conduction_band_eV": null}], "formation_energy_with_fermi_level_at_valence_band_top_eV": {"+1": -3.03, "0": null}, "formation_energy_with_fermi_level_in_mid_gap_eV": -0.03, "growth_for_these_energies": {"chemical_potentials_from_elements_at_0_K_eV": {"Sb": -9.74, "Pb": -6.11}, "in_equilibrium_with": ["the phases into which the crystal would decompose, in its place", "solid PbF₄ from OQMD", "solid PbF₃ from our own calculations", "solid PbSb₂F₁₂ from our own calculations"]}, "unpaired_electrons": {"+1": 0, "0": 1}}, "ground_state": {"method": "r²SCAN", "program": "our DFT code", "energy_above_hull_meV_per_atom": 8, "magnetic_order": "none"}, "notes_on_the_results": {"notes": ["Aligned by the mean electrostatic potential, HSE06's valence-band top lies 1.12 eV below r²SCAN's, and its conduction-band bottom 0.37 eV above r²SCAN's, whose gap is 4.49 eV with the supercell's settings. These values leave out spin–orbit coupling, which widens the ground state's gap by 0.02 eV. Unless it is said below, a deep level stays put while those edges move, so its depth changes by that edge's shift.", "It isn't known whether the defect can turn negative.", "At a charge of +1, it has 6 F at 1.90 Å, where Pb had 6 F at 2.07 Å. At a charge of 0 the defect has the localised electron. 40% of its orbital is on one Pb, with 56% in all on six F nearby. The Pb's 6 bonds to F, of 2.07 Å, lengthen by 0.14 Å.", "By these energies the crystal can't form from F₂ at 1000 K and 1 bar (−1.09 eV for F), so, of the growths that its competing phases allow, the one that needs the least of that gas is taken, whether or not it is the best. These energies put the crystal 8 meV per atom above its competing phases of other formulas, which is within the functional's error, so it is taken as level with them, which narrows the chemical potentials' range or fixes them.", "The following capture's numbers are only for information, and aren't settled, since the energy of one of its two charges isn't. At a charge of 0 the defect can capture a hole from the valence-band top, which frees 3.91 eV. The atoms then move, by 2.0 amu^½ Å in mass-weighted distance, and give 1.62 eV to phonons, so the emission peaks at 2.29 eV. Of that relaxation, 0.53 eV is the correction for the cell's size, mostly for the ions' polarisation beyond it. The motion and its forces are only those within the cell. By the forces that set off that motion, the phonons' mean energy is 63 meV, and so the Huang–Rhys factor is 26. That makes the band 0.75 eV wide at half its height in the cold, and 0.82 eV at 300 K. The two states' parabolas cross 0.81 eV up, which is the classical barrier to capture without light. Any error in HSE06's gap passes into these energies.", "At a charge of 0 the electron is loosely trapped. In our tests such ones came out up to 1.1 eV deeper than in HSE06, so that charge's energy and levels aren't settled.", "These numbers aren't settled, and are only for information. With the Fermi level at the valence-band top, the formation energy came out at 0.88 eV at a charge of 0. A localised carrier's energy is from an orbital of the distorted cell without it, and moves with its band edge from r²SCAN to HSE06. Counted from the valence-band top, the runs put the level (+1/0) at 3.91 eV.", "With the Fermi level at the valence-band top, the formation energy is 8.52 eV at a charge of −1. By these runs that charge is never stable, and in a larger cell the defect may not keep it.", "With the Fermi level less than 3.03 eV above the valence-band top its energy is below zero, so it would form until it had pushed the Fermi level back.", "Another form of this crystal is 4 meV per atom lower, so this one may be unstable to a distortion that this supercell can't hold."]}, "run_times": {"this_property": ["Our DFT code, HSE06 single point with band energies (8 atoms, 3×3×3 k-mesh, bands at 2 k-points): 14 s on 16 vCPUs (AMD EPYC).", "Our DFT code, r²SCAN single point with band energies (8 atoms, 5×5×5 k-mesh, bands at 4 k-points): 5 s on 4 vCPUs (AMD EPYC).", "Our DFT code, r²SCAN DFPT Γ-point phonons, permittivity and Born charges with their ground state (8 atoms, 4×4×4 k-mesh, further k-points of its own for the field's response): 27 s on 4 vCPUs (AMD EPYC).", "pydefect, finite-size charge corrections, 15 runs: 2 s each on 4 vCPUs (AMD EPYC), summing to 30 s.", "Its runs, timed or not, include those on the perfect crystal, and any on an element, but not those behind its hull of competing phases."]}}